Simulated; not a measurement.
{"material": "amorphous Sr₀.₈Si₀.₂O₁.₂ on monolayer MoS₂", "family": "amorphous insulators on monolayer channels", "design": {"channel": "MoS2", "host": "Sr", "guest": "Si", "share": 0.2, "nitrogen": 0}, "what": "one periodic stack of amorphous Sr₀.₈Si₀.₂O₁.₂ and monolayer MoS₂, with two interfaces", "formula": "Mo12Sr40H8O64S24Si10", "method": "A stack is periodic, with one perfect trigonal prismatic sheet of 12 formula units between the two faces of a film of the insulator. The film was melted and quenched alone by the learned potential PET-MAD, with every mass set to 25 u, and four hydrogens on each face, which extra anions balance (two H₂O in an oxide). Restraints kept it within 21 Å, the anions apart, and each hydrogen on an anion near its face. That potential, with D3's dispersion, laid the sheet on the film and set the stack's height. Then r²SCAN+rVV10 relaxed its atoms for up to about eight steps at Γ, and r²SCAN at one other k-point lined up the sheet and the film's middle by the potentials at their atoms. The insulator's edges are medians over 6 cells of the glass alone, which PET-MAD quenched and r²SCAN relaxed. They are from PBE0 with 1/ε∞ of exact exchange, in one snapshot of PET-MAD's zero-point and 300 K vibrations. The sheet is cut from the 2H crystal, as r²SCAN+rVV10 relaxes that. Its edges are the free sheet's in HSE06, each moved as spin–orbit coupling moves r²SCAN's. The code is our DFT code, but for the crystal, the spin–orbit shifts and the glass's ε∞, which are VASP's.", "check_against_measurements": {"summary": "This method failed its check, against 20 barriers for holes by photoemission on MoS₂ and WS₂ of one or more layers. A change of insulator was 1.31 eV off (root mean square), where 0.5 was allowed and predicting no change gives 1.28. The values were 1.0 eV off, and the worst, one each of TiO₂ and ZnO, 2.5 eV. Three changes of channel on silica were 0.95 eV off, against 0.57. Six conduction edges by internal photoemission were from 0.4 eV too low to 1.4 eV too high. These figures are from before hydrogen was tethered to the anions in the melt. The channel's gap, which the barrier for electrons subtracts, is unchecked, as are the density, the permittivity and the bonds.", "properties": {}}, "caveats": ["The barriers rest on the dipoles of the film's faces, which the potential and the assumed amount of hydrogen set, and the standard errors leave that out. The potential feels no long-range field, and nothing keeps a film unpolarised. So a stack's barriers are for the film's middle, between faces whose own can differ by 2 eV. An insulator that is grown on a sheet may meet it quite differently, and its screening of the sheet's gap isn't included.", "A stack has a gap if r²SCAN gives it over 0.3 eV at its one k-point. The others are averaged in, and the mean is unsound if they are the majority.", "By our own rule, a cell is partly crystallised if its cations' strongest Bragg peak is over half a perfect crystal's. Glassy ones have 0.15 to 0.4 of it, and some lie between.", "The hybrid's gaps of these glasses can miss those of real films by about 2 eV either way. Silica's is 9.9 eV against a measured 8.9 (Afanas'ev and Stesmans, 2000).", "The quick quench leaves defects in some films, such as molecules of water, or silicon with under four anions."], "this_stack": {"electron_barrier_ev": null, "hole_barrier_ev": null, "r2scan_gap_at_one_k_point_ev": 0.093}, "mean_of_all_stacks": {"electron_barrier_ev": null, "hole_barrier_ev": null, "percent_with_a_gap": 6.25}, "partly_crystallised": false, "strongest_bragg_peak_of_the_cations": 0.252, "closest_pair_across_without_hydrogen": {"atoms": "S–O", "angstrom": 2.78}, "hydrogens_on_no_anion": 0, "oxygens_with_two_or_more_hydrogens": 0, "silicons_with_under_four_anions": 0, "quench_ps": 14.4, "structure_from_learned_potential": {"lattice_angstrom": [[11.0, 0.0, 0.0], [-5.5, 9.526, 0.0], [0.0, 0.0, 26.521]], "sites_fractional": [["Mo", 0.1562, 0.6749, 0.0578], ["S", 0.825, 0.3418, 0.9991], ["S", 0.8243, 0.3418, 0.1167], ["Mo", 0.3244, 0.0098, 0.0574], ["S", 0.9905, 0.6751, 0.9989], ["S", 0.9911, 0.6757, 0.1163], ["Mo", 0.1573, 0.1746, 0.0577], ["S", 0.8248, 0.8427, 0.9983], ["S", 0.822, 0.8426, 0.1148], ["Mo", 0.3256, 0.5087, 0.0576], ["S", 0.9922, 0.1758, 0.9991], ["S", 0.9911, 0.1741, 0.1165], ["Mo", 0.4934, 0.8431, 0.0577], ["S", 0.1552, 0.5071, 0.0002], ["S", 0.1593, 0.5085, 0.1157], ["Mo", 0.4911, 0.3416, 0.0576], ["S", 0.158, 0.009, 0.9986], ["S", 0.1584, 0.0092, 0.1161], ["Mo", 0.658, 0.6763, 0.0566], ["S", 0.3242, 0.3415, 0.999], ["S", 0.3245, 0.3418, 0.1166], ["Mo", 0.8252, 0.01, 0.0573], ["S", 0.4921, 0.6761, 0.9988], ["S", 0.4927, 0.6764, 0.116], ["Mo", 0.6584, 0.1754, 0.0578], ["S", 0.3248, 0.8422, 0.0001], ["S", 0.3248, 0.8429, 0.1159], ["Mo", 0.8254, 0.509, 0.0576], ["S", 0.4919, 0.1755, 0.9989], ["S", 0.4906, 0.1743, 0.1158], ["Mo", 0.991, 0.8419, 0.0573], ["S", 0.6582, 0.5082, 0.9988], ["S", 0.659, 0.5124, 0.1152], ["Mo", 0.99, 0.3397, 0.0581], ["S", 0.6593, 0.0107, 0.9994], ["S", 0.6588, 0.0095, 0.1164], ["O", 0.261, 0.7024, 0.8056], ["O", 0.5002, 0.4461, 0.797], ["O", 0.4939, 0.4033, 0.3401], ["Sr", 0.9559, 0.0406, 0.4521], ["Sr", 0.3977, 0.3012, 0.6509], ["O", 0.1314, 0.1599, 0.6346], ["O", 0.0678, 0.5007, 0.7021], ["Si", 0.4959, 0.5447, 0.3216], ["O", 0.1072, 0.1072, 0.5358], ["Sr", 0.0668, 0.6959, 0.6356], ["O", 0.8485, 0.1865, 0.6681], ["Sr", 0.7933, 0.2551, 0.4103], ["O", 0.3333, 0.0654, 0.8557], ["O", 0.0716, 0.9402, 0.3212], ["O", 0.1633, 0.2097, 0.302], ["O", 0.874, 0.5207, 0.8088], ["Si", 0.6596, 0.8616, 0.5658], ["Sr", 0.1304, 0.808, 0.2592], ["Sr", 0.8828, 0.7507, 0.3742], ["Sr", 0.4094, 0.0401, 0.7672], ["Sr", 0.2758, 0.6007, 0.2693], ["O", 0.4522, 0.4844, 0.4818], ["Sr", 0.2044, 0.3568, 0.502], ["O", 0.3128, 0.0992, 0.5864], ["Sr", 0.2269, 0.507, 0.6283], ["O", 0.9274, 0.0561, 0.3584], ["O", 0.7591, 0.6101, 0.8718], ["O", 0.3962, 0.8464, 0.2641], ["O", 0.2314, 0.8988, 0.7034], ["O", 0.7331, 0.7067, 0.4401], ["Sr", 0.7516, 0.6713, 0.7738], ["O", 0.6928, 0.8154, 0.6198], ["Si", 0.4502, 0.9971, 0.2902], ["Si", 0.0244, 0.0567, 0.3117], ["O", 0.9388, 0.3706, 0.3305], ["Sr", 0.6925, 0.9348, 0.3187], ["Sr", 0.0661, 0.2742, 0.714], ["Sr", 0.7306, 0.9531, 0.6965], ["O", 0.623, 0.3656, 0.2204], ["O", 0.52, 0.9385, 0.716], ["Sr", 0.1863, 0.7489, 0.4096], ["Sr", 0.3709, 0.2782, 0.2416], ["O", 0.0601, 0.388, 0.5657], ["Si", 0.3523, 0.365, 0.7652], ["O", 0.3586, 0.0666, 0.2714], ["O", 0.862, 0.558, 0.2994], ["Sr", 0.2787, 0.0735, 0.484], ["Sr", 0.2844, 0.8044, 0.8827], ["O", 0.5395, 0.7136, 0.5349], ["Si", 0.9178, 0.6456, 0.8539], ["O", 0.6211, 0.7829, 0.7866], ["O", 0.9534, 0.1811, 0.8655], ["Sr", 0.0784, 0.6896, 0.7543], ["Sr", 0.3625, 0.7909, 0.5269], ["Sr", 0.7883, 0.3408, 0.7128], ["O", 0.912, 0.5873, 0.5696], ["Sr", 0.0949, 0.0807, 0.8257], ["O", 0.5569, 0.8938, 0.8827], ["O", 0.6233, 0.9867, 0.4022], ["O", 0.2472, 0.611, 0.4641], ["Sr", 0.7212, 0.6117, 0.2431], ["Sr", 0.5459, 0.6624, 0.8666], ["O", 0.3976, 0.954, 0.3527], ["Sr", 0.4024, 0.6982, 0.7423], ["Sr", 0.321, 0.1532, 0.3585], ["O", 0.5905, 0.9608, 0.572], ["O", 0.2173, 0.2044, 0.4282], ["Si", 0.1483, 0.0635, 0.5893], ["O", 0.4557, 0.5251, 0.2605], ["O", 0.653, 0.5461, 0.5474], ["O", 0.3107, 0.2053, 0.746], ["Sr", 0.0605, 0.9628, 0.6981], ["Sr", 0.8873, 0.7592, 0.518], ["O", 0.6579, 0.2023, 0.7884], ["Sr", 0.4218, 0.9631, 0.6404], ["O", 0.894, 0.7113, 0.702], ["O", 0.0281, 0.6307, 0.89], ["Si", 0.5099, 0.5462, 0.5375], ["Sr", 0.9985, 0.491, 0.4987], ["O", 0.939, 0.8182, 0.217], ["O", 0.9383, 0.046, 0.7568], ["O", 0.9914, 0.2766, 0.4513], ["Sr", 0.81, 0.324, 0.2514], ["O", 0.3905, 0.934, 0.4524], ["O", 0.2163, 0.3459, 0.7976], ["Sr", 0.1461, 0.3495, 0.3784], ["Sr", 0.7274, 0.0322, 0.814], ["O", 0.0427, 0.8998, 0.6031], ["O", 0.75, 0.3566, 0.4822], ["Si", 0.9612, 0.528, 0.3376], ["O", 0.3054, 0.5791, 0.8962], ["O", 0.9905, 0.7982, 0.8238], ["O", 0.7974, 0.9343, 0.5302], ["O", 0.9099, 0.0058, 0.2635], ["O", 0.2859, 0.7348, 0.6089], ["O", 0.1247, 0.6464, 0.3265], ["O", 0.5295, 0.1789, 0.4082], ["O", 0.3577, 0.4515, 0.7124], ["O", 0.0719, 0.8639, 0.4523], ["O", 0.6191, 0.0974, 0.2892], ["Sr", 0.6275, 0.4448, 0.4361], ["Sr", 0.916, 0.155, 0.5852], ["O", 0.0536, 0.5428, 0.2246], ["Sr", 0.7146, 0.3598, 0.5679], ["O", 0.6528, 0.6884, 0.3242], ["Sr", 0.6317, 0.3511, 0.8434], ["O", 0.3948, 0.4631, 0.5811], ["Sr", 0.7396, 0.6242, 0.6332], ["Si", 0.4939, 0.0175, 0.4059], ["O", 0.3819, 0.5727, 0.3514], ["O", 0.6377, 0.3732, 0.6543], ["O", 0.9242, 0.5475, 0.3958], ["Sr", 0.0977, 0.4597, 0.8438], ["Sr", 0.5154, 0.7027, 0.4325], ["H", 0.0609, 0.5409, 0.1886], ["H", 0.9219, 0.9384, 0.2407], ["H", 0.6139, 0.3393, 0.1855], ["H", 0.9507, 0.8416, 0.1819], ["H", 0.3428, 0.0929, 0.8906], ["H", 0.5867, 0.9354, 0.9155], ["H", 0.2904, 0.5362, 0.9288], ["H", 0.9368, 0.1727, 0.9012]]}, "structure_after_r2scan": {"lattice_angstrom": [[11.0, 0.0, 0.0], [-5.5, 9.526, 0.0], [0.0, 0.0, 26.521]], "sites_fractional": [["Mo", 0.1375, 0.7098, 0.052], ["S", 0.8053, 0.3769, 0.9933], ["S", 0.8064, 0.3776, 0.1112], ["Mo", 0.3047, 0.0437, 0.0528], ["S", 0.9714, 0.7107, 0.9931], ["S", 0.9722, 0.7078, 0.1107], ["Mo", 0.1387, 0.21, 0.0535], ["S", 0.8053, 0.8771, 0.9941], ["S", 0.8051, 0.8773, 0.1119], ["Mo", 0.3058, 0.5438, 0.0532], ["S", 0.9726, 0.21, 0.9946], ["S", 0.9721, 0.2113, 0.112], ["Mo", 0.4726, 0.8772, 0.0535], ["S", 0.138, 0.5436, 0.9941], ["S", 0.1393, 0.5446, 0.1105], ["Mo", 0.4728, 0.3774, 0.0533], ["S", 0.1376, 0.0434, 0.9941], ["S", 0.1387, 0.043, 0.112], ["Mo", 0.639, 0.711, 0.0532], ["S", 0.3055, 0.3756, 0.9949], ["S", 0.3059, 0.3769, 0.1125], ["Mo", 0.8054, 0.0438, 0.0533], ["S", 0.473, 0.7112, 0.9947], ["S", 0.4722, 0.7106, 0.1123], ["Mo", 0.639, 0.2103, 0.0529], ["S", 0.3062, 0.8776, 0.9944], ["S", 0.3038, 0.8762, 0.1116], ["Mo", 0.8058, 0.5441, 0.0521], ["S", 0.4724, 0.211, 0.9941], ["S", 0.471, 0.209, 0.1115], ["Mo", 0.9715, 0.8759, 0.0531], ["S", 0.638, 0.5442, 0.9939], ["S", 0.6405, 0.545, 0.1117], ["Mo", 0.9722, 0.3773, 0.0526], ["S", 0.6393, 0.0437, 0.9945], ["S", 0.6389, 0.0442, 0.1122], ["O", 0.2802, 0.6727, 0.8063], ["O", 0.5031, 0.438, 0.7962], ["O", 0.4893, 0.3856, 0.338], ["Sr", 0.9624, 0.0306, 0.4542], ["Sr", 0.407, 0.3018, 0.6498], ["O", 0.1427, 0.1525, 0.6364], ["O", 0.0686, 0.4846, 0.7024], ["Si", 0.4948, 0.5325, 0.3237], ["O", 0.114, 0.0945, 0.5377], ["Sr", 0.0806, 0.6883, 0.6384], ["O", 0.8664, 0.1695, 0.6704], ["Sr", 0.7947, 0.2412, 0.4122], ["O", 0.3414, 0.0618, 0.8558], ["O", 0.0688, 0.9256, 0.3206], ["O", 0.1639, 0.1965, 0.3028], ["O", 0.9111, 0.5159, 0.8195], ["Si", 0.6657, 0.8484, 0.5664], ["Sr", 0.1288, 0.7955, 0.2608], ["Sr", 0.8941, 0.7425, 0.3797], ["Sr", 0.4311, 0.0571, 0.7667], ["Sr", 0.2707, 0.5839, 0.2726], ["O", 0.4647, 0.4708, 0.4847], ["Sr", 0.2135, 0.3481, 0.5023], ["O", 0.3237, 0.0918, 0.5881], ["Sr", 0.2188, 0.4813, 0.6295], ["O", 0.9303, 0.0439, 0.3599], ["O", 0.7881, 0.6209, 0.8725], ["O", 0.3869, 0.8294, 0.2639], ["O", 0.2516, 0.8783, 0.7084], ["O", 0.739, 0.6915, 0.444], ["Sr", 0.8097, 0.7398, 0.7843], ["O", 0.7004, 0.8003, 0.6199], ["Si", 0.4477, 0.98, 0.2912], ["Si", 0.024, 0.0441, 0.3122], ["O", 0.9428, 0.3593, 0.3322], ["Sr", 0.6938, 0.9206, 0.3214], ["Sr", 0.0734, 0.258, 0.7183], ["Sr", 0.7396, 0.935, 0.696], ["O", 0.6294, 0.3657, 0.2184], ["O", 0.5502, 0.969, 0.715], ["Sr", 0.1927, 0.7313, 0.4126], ["Sr", 0.3801, 0.273, 0.2475], ["O", 0.0595, 0.3716, 0.5649], ["Si", 0.356, 0.3584, 0.7648], ["O", 0.3587, 0.0538, 0.2734], ["O", 0.862, 0.5434, 0.3022], ["Sr", 0.2853, 0.0612, 0.4852], ["Sr", 0.2801, 0.8008, 0.8777], ["O", 0.5445, 0.7018, 0.5358], ["Si", 0.944, 0.6431, 0.8614], ["O", 0.6193, 0.7802, 0.7732], ["O", 0.9544, 0.164, 0.8651], ["Sr", 0.0859, 0.6688, 0.7572], ["Sr", 0.3637, 0.7728, 0.5319], ["Sr", 0.7944, 0.3181, 0.7102], ["O", 0.926, 0.5776, 0.5715], ["Sr", 0.1179, 0.0824, 0.8305], ["O", 0.5463, 0.8809, 0.8764], ["O", 0.6271, 0.9743, 0.4034], ["O", 0.2528, 0.5953, 0.4687], ["Sr", 0.7261, 0.6054, 0.249], ["Sr", 0.4787, 0.6358, 0.842], ["O", 0.3995, 0.9369, 0.3541], ["Sr", 0.3965, 0.712, 0.7267], ["Sr", 0.3175, 0.1331, 0.3604], ["O", 0.5971, 0.948, 0.5738], ["O", 0.2208, 0.1918, 0.4298], ["Si", 0.1585, 0.0548, 0.5913], ["O", 0.4596, 0.5216, 0.2622], ["O", 0.6592, 0.5393, 0.5562], ["O", 0.3108, 0.1972, 0.7449], ["Sr", 0.0904, 0.9605, 0.701], ["Sr", 0.8916, 0.746, 0.521], ["O", 0.6767, 0.2085, 0.791], ["Sr", 0.4404, 0.9697, 0.6387], ["O", 0.9135, 0.7109, 0.7089], ["O", 0.0391, 0.6242, 0.9041], ["Si", 0.5171, 0.5356, 0.5405], ["Sr", 0.9998, 0.4743, 0.4984], ["O", 0.9354, 0.8079, 0.2156], ["O", 0.9452, 0.0101, 0.7621], ["O", 0.9949, 0.2654, 0.4521], ["Sr", 0.8052, 0.3103, 0.2556], ["O", 0.3955, 0.9167, 0.4549], ["O", 0.2242, 0.3366, 0.8011], ["Sr", 0.1457, 0.3319, 0.3791], ["Sr", 0.7261, 0.0244, 0.8115], ["O", 0.0567, 0.8913, 0.6069], ["O", 0.7482, 0.3451, 0.483], ["Si", 0.9637, 0.5159, 0.34], ["O", 0.2884, 0.5625, 0.9022], ["O", 0.0405, 0.7965, 0.8324], ["O", 0.8032, 0.9218, 0.5308], ["O", 0.9086, 0.9962, 0.2643], ["O", 0.3052, 0.7235, 0.6185], ["O", 0.1254, 0.6372, 0.3283], ["O", 0.5272, 0.1619, 0.4096], ["O", 0.3533, 0.4426, 0.713], ["O", 0.0775, 0.8526, 0.4524], ["O", 0.6169, 0.0785, 0.289], ["Sr", 0.6274, 0.4292, 0.4341], ["Sr", 0.9241, 0.138, 0.5862], ["O", 0.0484, 0.5191, 0.2254], ["Sr", 0.7206, 0.3528, 0.5691], ["O", 0.6523, 0.6732, 0.3297], ["Sr", 0.6564, 0.3724, 0.8403], ["O", 0.3931, 0.4517, 0.5814], ["Sr", 0.7494, 0.6141, 0.6419], ["Si", 0.4953, 0.0013, 0.4076], ["O", 0.3799, 0.5566, 0.3544], ["O", 0.6433, 0.3564, 0.6554], ["O", 0.9283, 0.5338, 0.3986], ["Sr", 0.0898, 0.4377, 0.847], ["Sr", 0.5231, 0.6906, 0.4354], ["H", 0.0593, 0.5165, 0.1895], ["H", 0.9196, 0.9291, 0.2412], ["H", 0.6225, 0.3397, 0.1835], ["H", 0.9467, 0.8354, 0.1809], ["H", 0.3808, 0.1034, 0.888], ["H", 0.583, 0.913, 0.9098], ["H", 0.2956, 0.5162, 0.9317], ["H", 0.9313, 0.1553, 0.9004]]}, "definitions": "The barrier for holes is the channel's valence edge less the insulator's, and that for electrons is the insulator's conduction edge less the channel's. By our own rule, the glass's valence edge passes over one filled level for every 20 anions, which in oxides usually puts it 0.2 to 0.7 eV under the highest, and with nitrogen can put it further. Its conduction edge passes over up to as many empty levels that are spread over fewer than ten atoms.", "notes_on_the_results": {"why_null": "Most of this design's stacks have no gap, so charge can cross their interfaces and pin the line-up. The mean barriers are left null, as are those of each stack with no gap."}, "run_times": ["r²SCAN and HSE06 on the channel in our DFT code, 2 runs (3 to 12 atoms): 8 to 30 s each on 16 vCPUs (AMD EPYC, Intel Xeon).", "melt, quench and vibrations of the glass with PET-MAD, 6 runs (99 atoms): 1,245 to 2,985 s each on 4 vCPUs (AMD EPYC).", "r²SCAN relaxation of the glass in our DFT code, 6 runs (99 atoms): 154 to 745 s each on 16 vCPUs (AMD EPYC, Intel Xeon).", "levels of the glass in our DFT code, once with HSE06 and twice with dielectric-dependent PBE0, 6 runs (99 atoms): 181 to 401 s each on 16 vCPUs (AMD EPYC, Intel Xeon).", "melt and quench of the film with PET-MAD, 16 runs (122 atoms): 2,081 to 2,317 s each on 4 vCPUs (AMD EPYC).", "relaxation of the sheet on the film with PET-MAD and D3, 16 runs (158 atoms): 270 to 605 s each on 4 vCPUs (AMD EPYC, Intel Xeon).", "r²SCAN+rVV10 relaxation of the stack in our DFT code, 16 runs (158 atoms): 66 to 121 s each on 16 vCPUs (AMD EPYC, Intel Xeon)."]}